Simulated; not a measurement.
{"formula": "Y3Mg3Ir2Cu", "space_group": "P-62m", "property": "optical response and colour of a metal", "method": {"name": "r²SCAN", "program": "dft", "known_error": "In our tests on 21 metals, its reflectance near 633 nm missed the measured one by 4 percentage points in the median, but by 19 to 28 in copper, TiN and AuAl₂, and in an earlier test by 38 in VN."}, "notes": ["The spectrum is that of independent particles, without local fields or spin–orbit coupling. The free electrons' damping isn't calculated, but taken as 0.1 eV. The transitions between bands are smeared by 0.1 eV, and their lifetimes, which would smooth peaks and dips, are left out.", "A reflectance is a flat surface's at normal incidence, and the colour is that of its mirror reflection in daylight. They and ε are means over polarisations. The film is free-standing and has that mean ε, and the sunlight is AM1.5G. The sphere is far smaller than the wavelength, and a value for a range is a mean over photon energy. The dip is the lowest clear local minimum from 390 to 750 nm, and its place is only rough.", "The lowest plasmon is taken as the first energy at which ε₁ rises through zero with an ε₂ under 2, or under 5 if that zero is sharp. The strongest peak of energy loss can lie far higher. Over 8 eV ε₁ often grazes zero, so the plasmon can be many eV wide, and another zero could have counted. Its energy hasn't been tested against measurement."], "structure": {"cell": {"a": 7.339, "c": 3.975}, "sites": [["Y", "3f", 0.4177, 0, 0], ["Mg", "3g", 0.7543, 0, 0.5], ["Ir", "2d", "1/3", "2/3", 0.5], ["Cu", "1a", 0, 0, 0]], "relaxed_in": "r²SCAN", "starting_structure": "a calculated one from the Open Quantum Materials Database"}, "values": {"unscreened_plasma_energy_of_free_electrons_eV": 3.31, "least_unscreened_plasma_energy_over_polarisations_eV": 2.72, "polarisation_of_plasmon_and_onset": "along c", "lowest_plasmon_eV": 13.09, "interband_onset_eV": null, "reflectance_percent": {"450 nm": 55, "550 nm": 60, "633 nm": 60, "650 nm": 62}, "permittivity_at_633_nm": {"ε1": -6.2, "ε2": 18}, "dip_in_reflectance": {"wavelength_nm": 460, "reflectance_percent": 55}, "interband_ε2": {"0.5 eV": 88, "0.75 eV": 50, "1 eV": 42, "1.25 eV": 37, "1.5 eV": 24, "2 eV": 18, "3 eV": 12, "5 eV": 4.7}, "plasmonic_quality_−ε1/ε2_at_633_nm": 0.34, "colour_CIELAB": {"L*": 81, "a*": -2, "b*": 2, "C*": 3}, "sunlight_absorbed_by_an_opaque_piece_percent": 37, "daylight_through_a_10_nm_film_percent": 23, "width_of_hyperbolic_range_eV": 0.0, "absorption_of_a_small_sphere_in_water_um2_per_um3": {"400 to 700 nm": 16, "700 to 1350 nm": 4.9}, "mean_interband_ε2_from_800_to_2500_nm": 44}, "ground_state": {"method": "r²SCAN", "program": "dft", "energy_above_hull_meV_per_atom": 0, "magnetic_order": "none"}, "notes_on_the_results": {"notes": ["The free electrons' plasma energy is 3.31 eV (2.7 across c and 4.3 along c). The plasmon is given for light polarised along c, where the crystal conducts best. That polarisation's ε₁ first rises through zero at 1.47 eV, but with an ε₂ of 21 that is too damped to count as a plasmon. The lowest zero that is sharp, or has little loss, is the plasmon at 13.09 eV.", "For light polarised along c, the ε₂ of the transitions between bands is already over 1 at 0.3 eV, the lowest energy that is looked at, so no onset is given. A clear window, in which it stays under 1 just above the plasmon, is looked for only where the plasmon lies under 5 eV.", "At 633 nm, depending on the polarisation, it reflects 62% across c and 55% along c, a contrast of 8 points by the unrounded values.", "The absorption of a small sphere of it in water has no strong, clear peak between 0.5 and 5 eV, but rises to 112 μm² per μm³ by 5 eV. The sphere's plasmon needs ε₁ near −3.5 and a small ε₂.", "From 1.47 eV to 1.67 eV, ε₁ is negative for one polarisation and positive for another, and that is the widest of several such stretches. But to count as hyperbolic it has to be larger in size than ε₂ in both, and no such range is 0.05 eV wide. Within that stretch it comes nearest at 1.60 eV, where ε is −9.5 + 23i across c and 1.6 + 22i along c."]}, "run_times": {"this_property": ["r²SCAN single point with independent-particle optics (9 atoms, 396 k-points, 139 bands, k·p interpolation between the k-points): 90 s on 4 vCPUs (AMD EPYC)."]}}